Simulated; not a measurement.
{"formula": "YTiAu4", "space_group": "P4/mmm", "property": "magnetic moments under pressure", "method": {"name": "r²SCAN, from cells of slightly less and more volume with the shape and atoms relaxed, at 0 K", "program": "dft", "known_error": "In our tests of r²SCAN on three strongly magnetic metals, the net moment's fall with pressure was within 12% of the measured one in two of them, but three times too small in YFe₂, and in 29 crystals whose d ln m/d ln V was 1 or more, another meta-GGA found no magnetic order in half, and typically differed by a factor of two in the rest."}, "notes": ["The values leave out spin–orbit coupling.", "The remaining notes are on the crystal's structure and ground state.", "r²SCAN can give a metal moments that are too large, or that the real one lacks, and can choose the wrong order."], "values": {"log_moment_slope_with_log_volume": 2.51, "hydrostatic_bulk_modulus_GPa": 129}, "structure": {"cell": {"a": 3.569, "c": 8.866}, "sites": [["Y", "1a", 0, 0, 0], ["Ti", "1d", 0.5, 0.5, 0.5], ["Au", "2g", 0, 0, 0.3443], ["Au", "2h", 0.5, 0.5, 0.1803]], "relaxed_in": "r²SCAN", "starting_structure": "a calculated one from the Alexandria database"}, "ground_state": {"method": "r²SCAN", "program": "dft", "energy_above_hull_meV_per_atom": 46, "magnetic_order": "antiferromagnetic"}, "notes_on_the_results": {"notes": ["With 2% less and more volume (steps of 0.02 in ln V), and the shape and atoms relaxed, in the same magnetic order, the pressure changes by +2.71 and −2.44 GPa, which is a bulk modulus of 129 GPa. Each 1% of volume changes a by 0.38% and c by 0.24%.", "The integral of the spin density's size, which is 0.15 μB per atom, changes by −4.83% when squeezed and by +5.20% when stretched, so d ln m/d ln V is 2.51."]}, "run_times": {"this_property": ["r²SCAN relaxation in a fixed cell, 5 runs (12 atoms, 392 k-points, spin-polarised): from 27 s to 65 s (both of those: 3 steps) on 16 vCPUs, summing to 4.4 min."]}}